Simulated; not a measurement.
{"formula": "Mg2Pd5Sn", "space_group": "Pbam", "property": "Bader charges", "method": {"name": "r²SCAN, with Bader's analysis of the density", "program": "our DFT code", "known_error": "In our tests on over 100 crystals, our DFT code's and VASP's mean charges of an element differed by 0.01 e in the median, and by about 0.3 e at most, in perchlorates, where our DFT code's match a calculation with all the electrons."}, "notes": ["Sites are numbered by element in the order of the structure's list, and are given only where an element's atoms differ by 0.05 e or more.", "A Bader charge is not an oxidation state: in a salt it's usually smaller, and in an alloy it also counts how the atoms share the space.", "Our own script averages the atoms' charges, and gives any maximum of the density on a bond between two like atoms of a non-metal or metalloid to those atoms.", "Electrons between the atoms, as in an electride, count as an atom's unless the density has a maximum there.", "The values leave out spin–orbit coupling."], "structure": {"cell": {"a": 5.553, "b": 10.952, "c": 4.158}, "sites": [["Mg", "4g", 0.1819, 0.1414, 0], ["Pd", "2b", 0, 0, 0.5], ["Pd", "4g", 0.2028, 0.3868, 0], ["Pd", "4h", 0.0632, 0.745, 0.5], ["Sn", "2d", 0, 0.5, 0.5]], "relaxed_in": "r²SCAN", "starting_structure": "a calculated one from the Alexandria database"}, "values": {"mean_charges_e": {"Mg": 1.61, "Pd": -0.74, "Sn": 0.51}, "charges_of_unlike_sites_e": {"Pd1": -0.75, "Pd2": -0.78, "Pd3": -0.7}, "mean_basin_volumes_Å3": {"Mg": 5.5, "Pd": 19.7, "Sn": 17.3}}, "ground_state": {"method": "r²SCAN", "program": "our DFT code", "energy_above_hull_meV_per_atom": 0, "magnetic_order": "none"}, "run_times": {"this_property": ["Our DFT code, r²SCAN single point with Bader charges (16 atoms, 378 k-points): 21 s on 16 vCPUs (AMD EPYC)."]}}